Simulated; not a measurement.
{"formula": "FeP2", "space_group": "Pnnm", "property": "orbital make-up of the electronic states", "method": {"name": "r²SCAN, with Löwdin's projections of the states", "program": "our DFT code", "known_error": "In our tests on 61 crystals, our DFT code and VASP agreed within 0.05 eV on a centre and 1 point on a share nine times in ten, but another choice of orbitals often changes a share by 10 to 60% of itself, and typically moves a centre by 0.1 eV, or by 0.3 for an early metal's d and 0.7 for a metal's p."}, "notes": ["Our DFT code projects the states on free atoms' orbitals, made orthogonal by Löwdin's method, and our own script averages over energy, so counts and shares are approximate.", "A shell's centre is the mean energy of the middle 80% of its filled states, over all its element's atoms, and its marks are the means around their 10% and 90% points. Its count includes its share of the bonds, so a formally empty shell has one too.", "Energies are from the valence-band top, and states are counted down to −12 eV, or −17 for P 3p. A shell may have gaps between its marks, so its centre is a mean and needn't be a level. Weight in a distant band can pull a mark far out, and the centre too.", "The shares of the highest filled and the lowest empty state are means over any states that are degenerate with them. Those within 0.3 eV can differ, since a flatter band nearby can outweigh that state.", "The rest of the states lies in shells that aren't named, such as most elements' outer s, or in no orbital, as between the atoms. Most metals' empty p shells aren't projected on, so their neighbours' counts and shares take in part of that weight."], "structure": {"cell": {"a": 4.928, "b": 5.633, "c": 2.718}, "sites": [["Fe", "2a", 0, 0, 0], ["P", "4g", 0.1713, 0.3692, 0]], "relaxed_in": "r²SCAN", "starting_structure": "a calculated one from the Materials Project"}, "values": {"filled_shells": {"Fe 3d": {"electrons_per_atom": 7.0, "centre_eV": -1.63, "lower_mark_eV": -4.4, "upper_mark_eV": -0.3}, "P 3p": {"electrons_per_atom": 3.4, "centre_eV": -3.86, "lower_mark_eV": -8.9, "upper_mark_eV": -1.0}}, "shares_within_0.3_eV_of_the_valence_band_top_percent": {"Fe 3d": 81, "P 3p": 16, "the rest": 3}, "shares_within_0.3_eV_of_the_conduction_band_bottom_percent": {"Fe 3d": 78, "P 3p": 20, "the rest": 3}, "shares_of_the_highest_filled_state_percent": {"Fe 3d": 74, "P 3p": 22, "the rest": 4}, "shares_of_the_lowest_empty_state_percent": {"Fe 3d": 78, "P 3p": 20, "the rest": 2}}, "ground_state": {"method": "r²SCAN", "program": "our DFT code", "energy_above_hull_meV_per_atom": 0, "magnetic_order": "none"}, "notes_on_the_results": {"notes": ["The remaining notes are on the crystal's structure and ground state.", "At its size, the gap in r²SCAN is typically 20 to 40% too narrow, by our tests, and can be under half the real one."]}, "run_times": {"this_property": ["Our DFT code, r²SCAN single point with density of states (6 atoms, 330 k-points, 2,200-point k-mesh for the density of states): 30 s on 4 vCPUs (Intel Xeon)."]}}